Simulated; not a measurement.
{"formula": "C26H28CoN4O12", "space_group": "P-1", "property": "electric field gradients and quadrupole couplings", "method": {"name": "r²SCAN+rVV10", "program": "dft", "known_error": "In our tests on 74 crystals, none a known magnet or with a U, 83 quadrupole couplings lay typically 10% from the measured ones, but small ones can be far off, and in four salts with nearly degenerate d orbitals Fe's Mössbauer splittings were mostly 1.6 to 3 times too large."}, "notes": ["The gradients are for atoms at rest. Vzz is the tensor's principal value of largest size. A coupling is the size of eQVzz/h, for the isotope's tabulated quadrupole moment Q (Stone, IAEA, INDC(NDS)-0833, 2021). A site's number counts its element's sites in the structure's order.", "The gradients are those of the magnetic state, whose order, uneven filling of the orbitals or slight distortion can give a site a gradient or an asymmetry that the structure's symmetry forbids. Where it makes a site's atoms differ, the largest is given. An NQR line leaves out the hyperfine field of that order, which would split it.", "Our tests had no ²H, and no ¹⁴N in a molecule. Where water or a CH₃, NH₃ or NH₄ group turns, a measured coupling is an average, and can be far smaller.", "The remaining notes are on the crystal's structure and ground state.", "Without a U, the gap in r²SCAN+rVV10 of a compound with moments on an open d shell can be several times too narrow.", "r²SCAN+rVV10 can choose the wrong magnetic order, or give one to a crystal that really has none."], "caution": "Some of these results are doubtful; see the notes after them.", "values": {"sites": {"N1": {"Vzz_1e21_V_per_m2": -5.86, "asymmetry": 0.29, "isotope": "14N", "quadrupole_coupling_size_MHz": 2.9, "highest_NQR_line_MHz": 2.39}, "N2": {"Vzz_1e21_V_per_m2": -5.11, "asymmetry": 0.18, "isotope": "14N", "quadrupole_coupling_size_MHz": 2.52, "highest_NQR_line_MHz": 2.01}, "H1": {"Vzz_1e21_V_per_m2": 2.21, "asymmetry": 0.16, "isotope": "2H", "quadrupole_coupling_size_MHz": 0.153, "highest_NQR_line_MHz": 0.121}, "H2": {"Vzz_1e21_V_per_m2": 2.7, "asymmetry": 0.08, "isotope": "2H", "quadrupole_coupling_size_MHz": 0.186, "highest_NQR_line_MHz": 0.144}, "H3": {"Vzz_1e21_V_per_m2": 2.9, "asymmetry": 0.03, "isotope": "2H", "quadrupole_coupling_size_MHz": 0.2, "highest_NQR_line_MHz": 0.152}, "H4": {"Vzz_1e21_V_per_m2": 2.97, "asymmetry": 0.07, "isotope": "2H", "quadrupole_coupling_size_MHz": 0.205, "highest_NQR_line_MHz": 0.158}, "H5": {"Vzz_1e21_V_per_m2": 2.93, "asymmetry": 0.11, "isotope": "2H", "quadrupole_coupling_size_MHz": 0.203, "highest_NQR_line_MHz": 0.158}, "H6": {"Vzz_1e21_V_per_m2": 2.71, "asymmetry": 0.08, "isotope": "2H", "quadrupole_coupling_size_MHz": 0.187, "highest_NQR_line_MHz": 0.144}, "H7": {"Vzz_1e21_V_per_m2": 2.94, "asymmetry": 0.1, "isotope": "2H", "quadrupole_coupling_size_MHz": 0.203, "highest_NQR_line_MHz": 0.157}, "H8": {"Vzz_1e21_V_per_m2": 3.66, "asymmetry": 0.1, "isotope": "2H", "quadrupole_coupling_size_MHz": 0.253, "highest_NQR_line_MHz": 0.196}, "H9": {"Vzz_1e21_V_per_m2": 2.67, "asymmetry": 0.07, "isotope": "2H", "quadrupole_coupling_size_MHz": 0.184, "highest_NQR_line_MHz": 0.142}, "H10": {"Vzz_1e21_V_per_m2": 2.73, "asymmetry": 0.08, "isotope": "2H", "quadrupole_coupling_size_MHz": 0.189, "highest_NQR_line_MHz": 0.146}, "H11": {"Vzz_1e21_V_per_m2": 2.87, "asymmetry": 0.15, "isotope": "2H", "quadrupole_coupling_size_MHz": 0.198, "highest_NQR_line_MHz": 0.157}, "H12": {"Vzz_1e21_V_per_m2": 2.96, "asymmetry": 0.03, "isotope": "2H", "quadrupole_coupling_size_MHz": 0.204, "highest_NQR_line_MHz": 0.155}, "H13": {"Vzz_1e21_V_per_m2": 2.6, "asymmetry": 0.07, "isotope": "2H", "quadrupole_coupling_size_MHz": 0.18, "highest_NQR_line_MHz": 0.138}, "H14": {"Vzz_1e21_V_per_m2": 2.9, "asymmetry": 0.06, "isotope": "2H", "quadrupole_coupling_size_MHz": 0.2, "highest_NQR_line_MHz": 0.153}, "Co": {"Vzz_1e21_V_per_m2": -12.7, "asymmetry": 0.83, "Vzz_axis": "at 28° to its shortest bond (to N)", "isotope": "59Co", "quadrupole_coupling_size_MHz": 129, "highest_NQR_line_MHz": 25.5}, "C1": {"Vzz_1e21_V_per_m2": -2.16, "asymmetry": 0.19}, "C2": {"Vzz_1e21_V_per_m2": -1.9, "asymmetry": 0.21}, "C3": {"Vzz_1e21_V_per_m2": 4.61, "asymmetry": 0.14}, "C4": {"Vzz_1e21_V_per_m2": 3.76, "asymmetry": 0.83}, "C5": {"Vzz_1e21_V_per_m2": 3.04, "asymmetry": 0.16}, "C6": {"Vzz_1e21_V_per_m2": -2.37, "asymmetry": 0.7}, "C7": {"Vzz_1e21_V_per_m2": -3.42, "asymmetry": 0.05}, "C8": {"Vzz_1e21_V_per_m2": 3.62, "asymmetry": 0.33}, "C9": {"Vzz_1e21_V_per_m2": 2.55, "asymmetry": 0.36}, "C10": {"Vzz_1e21_V_per_m2": 3.28, "asymmetry": 0.47}, "C11": {"Vzz_1e21_V_per_m2": 2.07, "asymmetry": 0.73}, "C12": {"Vzz_1e21_V_per_m2": 2.95, "asymmetry": 0.05}, "C13": {"Vzz_1e21_V_per_m2": 2.56, "asymmetry": 0.11}, "O1": {"Vzz_1e21_V_per_m2": 12.3, "asymmetry": 0.17, "isotope": "17O", "quadrupole_coupling_size_MHz": 7.6, "highest_NQR_line_MHz": 2.27}, "O2": {"Vzz_1e21_V_per_m2": -12.2, "asymmetry": 0.62, "isotope": "17O", "quadrupole_coupling_size_MHz": 7.54, "highest_NQR_line_MHz": 2.12}, "O3": {"Vzz_1e21_V_per_m2": 17.1, "asymmetry": 0.69, "isotope": "17O", "quadrupole_coupling_size_MHz": 10.6, "highest_NQR_line_MHz": 2.95}, "O4": {"Vzz_1e21_V_per_m2": -13.0, "asymmetry": 0.44, "isotope": "17O", "quadrupole_coupling_size_MHz": 8.03, "highest_NQR_line_MHz": 2.33}, "O5": {"Vzz_1e21_V_per_m2": -11.9, "asymmetry": 0.91, "isotope": "17O", "quadrupole_coupling_size_MHz": 7.35, "highest_NQR_line_MHz": 1.97}, "O6": {"Vzz_1e21_V_per_m2": -12.6, "asymmetry": 0.63, "isotope": "17O", "quadrupole_coupling_size_MHz": 7.8, "highest_NQR_line_MHz": 2.19}}}, "structure": {"cell": {"a": 6.313, "b": 9.459, "c": 11.977, "alpha": 76.34, "beta": 76.3, "gamma": 89.76}, "sites": [["N", "2i", 0.1058, 0.2177, 0.9559], ["N", "2i", 0.2616, 0.4203, 0.966], ["H", "2i", -0.0048, 0.4802, 0.4076], ["H", "2i", 0.0706, 0.8847, 0.288], ["H", "2i", 0.0944, 0.945, 0.6406], ["H", "2i", 0.127, 0.2785, 0.769], ["H", "2i", 0.1531, 0.2456, 0.1204], ["H", "2i", 0.1912, 0.7196, 0.3409], ["H", "2i", 0.323, 0.5334, 0.7821], ["H", "2i", 0.348, 0.9973, 0.0973], ["H", "2i", 0.3077, 0.4976, 0.1071], ["H", "2i", 0.3536, 0.8862, 0.2856], ["H", "2i", 0.3579, 0.9005, 0.0047], ["H", "2i", 0.331, 0.2497, 0.2739], ["H", "2i", 0.3585, 0.6292, 0.97], ["H", "2i", 0.4925, 0.7085, 0.4113], ["Co", "1a", 0, 0, 0], ["C", "2i", 0.1607, 0.3092, 0.8443], ["C", "2i", 0.1686, 0.2877, 0.0268], ["C", "2i", 0.1921, 0.8369, 0.3342], ["C", "2i", 0.2248, 0.3756, 0.4613], ["C", "2i", 0.2367, 0.8831, 0.6202], ["C", "2i", 0.2582, 0.4356, 0.849], ["C", "2i", 0.2779, 0.8337, 0.5164], ["C", "2i", 0.3314, 0.9044, 0.808], ["C", "2i", 0.3777, 0.854, 0.6951], ["C", "2i", 0.3785, 0.516, 0.012], ["C", "2i", 0.4042, 0.2797, 0.4337], ["C", "2i", 0.4404, 0.227, 0.3322], ["C", "2i", 0.4577, 0.7515, 0.4893], ["O", "2i", 0.1155, 0.4161, 0.3794], ["O", "2i", 0.1601, 0.971, 0.8325], ["O", "2i", 0.134, 0.868, 0.4481], ["O", "2i", 0.1866, 0.4173, 0.5541], ["O", "2i", 0.2635, 0.9274, 0.0747], ["O", "2i", 0.4667, 0.8735, 0.8722]], "relaxed_in": "r²SCAN+rVV10", "starting_structure": "a measured one from the Crystallography Open Database"}, "ground_state": {"method": "r²SCAN+rVV10", "program": "dft", "energy_above_hull_meV_per_atom": 190, "magnetic_order": "ferromagnetic", "kind_of_order_is_decided_in_this_method": false}, "notes_on_the_results": {"notes": ["By Löwdin's projections, Co's d orbitals hold 7.25 electrons, and dxy + dx²−y² − (dxz + dyz)/2 − dz² is −0.36, with z along the axis of Vzz. These counts move charge from anions to cations, so they compare only between sites with like neighbours, and to about 0.03 electron. A positive imbalance makes Vzz more positive, but uneven p orbitals, which aren't counted, often outweigh it.", "Where the asymmetry is near 1, Vzz's sign and axis say little.", "The remaining notes are on the crystal's structure and ground state.", "Its volume ends 6% smaller than in the measured structure from which it began. The calculation leaves out thermal and zero-point expansion.", "The magnetic order is undecided, since the lowest states are too close to rank with confidence."]}, "run_times": {"this_property": ["r²SCAN+rVV10 single point with electric field gradients (71 atoms, 72 k-points, spin-polarised): 5.1 min on 16 vCPUs (AMD EPYC).", "r²SCAN+rVV10 single point (71 atoms, 72 k-points, spin-polarised): 4.4 min on 16 vCPUs (AMD EPYC).", "Together these used 2.5 vCPU-hours."]}}